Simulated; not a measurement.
{"formula": "VNi2Pd", "space_group": "I4/mmm", "property": "magnetic ordering temperature, exchange couplings and magnons", "method": {"name": "r²SCAN linear response, with a classical Monte Carlo", "program": "The DFT code and UppASD 6.0.2"}, "notes": ["The spins are turned slightly, with all the electrons free to relax, and the energy is mapped on E = −Σ J e·e over pairs of unit vectors, so a positive J favours parallel spins.", "The Curie–Weiss temperature is much rougher than an ordering temperature, and can have the wrong sign where couplings compete.", "A coupling's neighbours are the number of such pairs that an atom of its first site has, on average.", "The remaining notes are on the crystal's structure and ground state.", "r²SCAN can give a metal moments that are too large, or that the real one lacks, and can choose the wrong order."], "caution": "Some of these results are doubtful; see the notes after them.", "values": {"neel_temperature_K": 121, "mean_field_temperature_K": 157, "curie_weiss_temperature_K": -4.0, "model_keeps_the_order": true, "magnon_bandwidth_meV": 233, "fastest_magnon_speed_km_per_s": 70, "mean_spins_with_what_they_induce_μB": {"V": 0.5}, "chief_couplings": [{"pair": "V–V", "distance_Å": 3.64, "neighbours": 4, "spins": "opposed", "J_meV": -4.32}, {"pair": "V–V", "distance_Å": 4.47, "neighbours": 4, "spins": "parallel", "J_meV": -0.53}, {"pair": "V–V", "distance_Å": 4.47, "neighbours": 4, "spins": "opposed", "J_meV": -0.22}, {"pair": "V–V", "distance_Å": 5.15, "neighbours": 4, "spins": "parallel", "J_meV": 4.12}, {"pair": "V–V", "distance_Å": 6.82, "neighbours": 16, "spins": "half opposed", "J_meV": 0.42}, {"pair": "V–V", "distance_Å": 7.28, "neighbours": 4, "spins": "parallel", "J_meV": -0.48}, {"pair": "V–V", "distance_Å": 8.14, "neighbours": 8, "spins": "opposed", "J_meV": -0.48}, {"pair": "V–V", "distance_Å": 10.31, "neighbours": 2, "spins": "parallel", "J_meV": 0.84}, {"pair": "V–V", "distance_Å": 10.31, "neighbours": 2, "spins": "parallel", "J_meV": 0.59}, {"pair": "V–V", "distance_Å": 10.31, "neighbours": 8, "spins": "parallel", "J_meV": 0.04}]}, "structure": {"cell": {"a": 3.641, "c": 7.302}, "sites": [["V", "2a", 0, 0, 0], ["Ni", "4d", 0, 0.5, 0.25], ["Pd", "2b", 0, 0, 0.5]], "relaxed_in": "r²SCAN", "starting_structure": "a calculated one from the Alexandria database"}, "ground_state": {"method": "r²SCAN", "program": "dft", "energy_above_hull_meV_per_atom": 69, "magnetic_order": "antiferromagnetic"}, "notes_on_the_results": {"notes": ["In this calculation it is a metal.", "All of one atom's couplings add up to: V +39.1 meV. In such a sum each counts as positive where it favours this order. The model fades them out between 12 and 24 Å, and each sum is of the faded ones, though the chief couplings are given whole. Pairs that the crystal's symmetry relates have different couplings in this order, which no Heisenberg model on a rigid lattice would give. The couplings are therefore averaged, and then add up to: V +40.5 meV. In the model, parallel spins lie 21 meV per spin above this order, with the structure held.", "In the model this order is stable against every small turn, so no spiral, canting or other order lies lower. That is for the averaged couplings. With those that were calculated, a small turn lowers this order's energy. But the DFT code, with all the couplings that its k-mesh gives and none faded out, warned that the order is unstable. So it is doubtful that the order holds, though the model keeps it.", "Moments this small change their size as they turn, which the model leaves out, so the temperatures may be wrong by a factor of two or more.", "The magnons are from linear spin-wave theory without anisotropy. The long waves' speed in the slowest direction couldn't be settled. The higher magnons would be broadened by the electrons' spin flips. The model holds these small moments at a fixed size, so its magnons may be far off.", "The response is on a k-mesh of 1,000 points, with a smearing of 0.1 eV.", "A metal's distant couplings converge slowly. In our test on 142 metals of up to 16 atoms, by the force theorem, a k-mesh 1.5 times as fine, with the couplings faded out by 36 Å, changed the mean-field temperature by a median 1%. It changed those stiffnesses and magnon speeds that we would give as values by a median 3%, and one in ten by over 14%, and it reversed the order's stability against small turns in 9 of the metals."]}, "run_times": {"this_property": ["r²SCAN single point (8 atoms, 144 k-points, spin-polarised, light settings): 12 s on 4 vCPUs (AMD EPYC).", "r²SCAN single point with exchange couplings (8 atoms, 1,000 k-points, spin-polarised): 17 min on 8 vCPUs (Intel Xeon).", "UppASD, classical Heisenberg Monte Carlo temperature scan with the model's ground state and spin waves (2 spins and 1,174 couplings per cell, supercells of some thousands of spins): 7.7 min on 2 vCPUs (AMD EPYC).", "Together these used 2.5 vCPU-hours."]}}